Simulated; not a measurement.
{"molecule": "GaMe(SiMe3)", "what": "The cross section and rate for the ionisation of methyl(trimethylsilyl)gallium by electrons, with its polarisability, in the gas", "formula": "C4H12GaSi", "ligands": {"Me": "methyl", "SiMe3": "trimethylsilyl"}, "about": "Each species is calculated as one molecule in vacuum, in its lowest form found. Molecules are chosen to fill series, and some have never been made.", "series": ["The ions of MMe(SiMe3), in the gas", "The ions of GaMeX, in the gas"], "method": {"structure": "The lowest form found of the neutral, a doublet, from starts that the learned potential OrbMol-v2 proposed. It was relaxed in ωB97X-D3(BJ), in PySCF.", "cross_section": "The binary-encounter-Bethe (BEB) model of Kim and Rudd (Phys. Rev. A 50, 3954), a formula with no fitted constant, on the binding and kinetic energies of Hartree–Fock orbitals from PySCF 2.15.1. Those are in def2-TZVP. The level with the largest share (98%) of the orbital that ωB97X-D3(BJ)'s ion lacks is moved to ωB97M-V's vertical ionisation energy, as is any that lies above that, and the others keep Hartree–Fock's energies, which are often too deep. The rates depend strongly on those levels, so they're rougher than the peak. It's the total over all the ions that a collision gives, but leaves out excitation followed by autoionisation. Orbitals of like energies are listed together. Atoms beyond Ne have that basis uncontracted, and SBKJC core potentials, after Huo and Kim (Chem. Phys. Lett. 319, 576). Ionisation from those cores is left out.", "on_G₀W₀'s_levels": "The same sum, on ωB97X-D3(BJ)'s orbitals in that basis, with their binding energies from PySCF's G₀W₀ (density-fitted, by analytic continuation), and with no level moved. Each estimates a band of the photoelectron spectrum, without spin–orbit coupling, though beyond about 20 eV a real band often breaks up into satellites. Levels that DFT puts deeper than 40 eV only keep DFT's energies, and are marked so. A level's make-up is Löwdin's, in the free atoms' orbitals. Each spin has levels of its own, which only roughly stand for the ion's multiplets.", "dipole_and_polarisability": "ωB97M-V without its VV10 term, in PySCF, with all electrons in x2c-TZVPPall and diffuse functions. The polarisability is the electronic part alone, from the dipole in small static fields."}, "checks_against_measurements": ["On 13 measured peak cross sections of main-group molecules (etchants, CO2 and halides of Si, Ga, Ge and Sn), BEB on Hartree–Fock's levels is off by a mean of 1.54 Å² (20.6%), and it misses the limits that were set beforehand (20% in values, 50% in their differences, and 85% of those with the right sign). Its mean signed error is -9.8%, and its largest is 3.71 Å². Its differences between related molecules are 38% off, and 10 of the 11 that are clearly not zero have the right sign. On those 13, BEB on G₀W₀'s levels is off by 22.7%, and misses the limits too. On 7 more (alcohols, oxides of nitrogen and C2H2), which are too few to judge, the two are off by 12.5% and 20.6%, or 16.1% and 19.5% with a rough value for SiMe4.", "The rates, and the cross sections away from the peak, aren't checked.", "On 240 measured photoelectron bands up to 20 eV, of 50 small closed-shell molecules with no metal (matched in order), G₀W₀ is off by a mean of 0.24 eV (1.6%) and at most 1.0 eV, which passes the limit of 3% that was set beforehand. On 58 measured first bands of closed shells, many with heavy atoms, G₀W₀ is off by a mean of 0.15 eV (1.3%) and at most 0.5 eV, which passes the limit of 3% that was set beforehand. Radicals' aren't checked.", "On 16 measured polarisabilities (of hydrides, halides, three metallocenes and OsO4), ωB97M-V is off by a mean of 0.31 Å³ (3.6%), which passes the limit of 6% that was set beforehand, as do its trends. It had no case like this one, so this counts as unchecked."], "vertical_ionisation_energy_eV": {"ωB97M-V": 6.35, "PBE0-D3(BJ)": 6.38, "r²SCAN-D4": 6.45, "B2GP-PLYP-D3(BJ)": 6.35, "CCSD(T)": 6.41}, "Hartree–Fock_orbitals_[binding_eV,kinetic_eV,electrons]": [[6.9, 19.6, 1, "moved to the ionisation energy"], [9.0, 26.9, 1], [9.6, 28.3, 1], [11.7, 28.2, 4], [12.9, 25.1, 1], [13.9, 23.8, 1], [14.5, 26.1, 6], [14.7, 25.5, 4], [15.2, 23.9, 4], [15.6, 22.3, 2], [17.0, 19.0, 1], [17.4, 18.6, 1], [24.7, 36.9, 2], [25.0, 33.0, 4], [26.2, 28.5, 2], [31.2, 350.9, 10], [122.4, 166.8, 6], [178.4, 88.6, 2], [304.8, 435.9, 8]], "BEB_cross_section_Å²": {"8 eV": 0.442, "10 eV": 1.05, "12 eV": 1.83, "15 eV": 3.53, "20 eV": 7.92, "30 eV": 13.7, "50 eV": 18.1, "70 eV": 18.8, "100 eV": 17.9, "200 eV": 14.0, "500 eV": 8.19, "1000 eV": 5.01}, "its_peak": {"eV": 68, "Å²": 18.8}, "BEB_rate_coefficient_for_Maxwellian_electrons_m³_per_s": {"kT = 2 eV": {"value": 1.3e-15, "with_the_methods'_highest_and_lowest_ionisation_energies": [1.3e-15, 1.3e-15]}, "kT = 3 eV": {"value": 6.6e-15, "with_the_methods'_highest_and_lowest_ionisation_energies": [6.4e-15, 6.6e-15]}, "kT = 5 eV": {"value": 3.2e-14, "with_the_methods'_highest_and_lowest_ionisation_energies": [3.2e-14, 3.2e-14]}, "kT = 10 eV": {"value": 1.4e-13, "with_the_methods'_highest_and_lowest_ionisation_energies": [1.4e-13, 1.4e-13]}}, "on_G₀W₀'s_levels": {"G₀W₀_levels_[binding_eV,kinetic_eV,electrons,make-up]": [[6.6, 21.6, 1, "59% Ga 4p"], [8.6, 29.3, 1, "37% C 2p, 22% Ga 4p"], [9.1, 30.5, 1, "41% C 2p, 20% Si 3p"], [10.9, 28.8, 4, "68% C 2p"], [12.3, 25.9, 1, "47% C 2p, 35% Ga 4s"], [12.9, 25.1, 1, "46% C 2p, 35% Ga 4s"], [13.7, 26.7, 8, "58% C 2p, 38% H 1s"], [13.8, 26.1, 2, "59% C 2p, 37% H 1s"], [14.4, 23.9, 5, "58% C 2p, 33% H 1s"], [14.6, 22.3, 1, "55% C 2p, 27% H 1s"], [15.7, 19.6, 2, "44% C 2p, 26% Si 3s"], [21.6, 48.5, 2, "48% C 2s, 37% H 1s"], [22.0, 34.0, 4, "52% C 2s, 37% H 1s"], [22.9, 30.4, 2, "48% C 2s, 32% H 1s"], [25.3, 350.1, 10, "99% Ga 3d"], [104.5, 165.7, 6, "100% Ga 3p", "DFT's"], [155.4, 87.9, 2, "99% Ga 3s", "DFT's"], [278.9, 435.5, 8, "99% C 1s", "DFT's"]], "BEB_cross_section_Å²": {"8 eV": 0.335, "10 eV": 0.984, "12 eV": 1.95, "15 eV": 4.22, "20 eV": 9.16, "30 eV": 15.6, "50 eV": 20.2, "70 eV": 20.8, "100 eV": 19.8, "200 eV": 15.3, "500 eV": 8.99, "1000 eV": 5.5}, "its_peak": {"eV": 66, "Å²": 20.8}, "BEB_rate_coefficient_for_Maxwellian_electrons_m³_per_s": {"kT = 2 eV": 1.3e-15, "kT = 3 eV": 7.1e-15, "kT = 5 eV": 3.6e-14, "kT = 10 eV": 1.6e-13}, "agreement": "Its first level, at 6.57 eV, is 3% above ωB97M-V's vertical ionisation energy. Its peak is 11% above that on Hartree–Fock's levels, and its rate at kT = 3 eV is 7% above theirs."}, "in_ωB97M-V": {"dipole_moment_D": 0.86, "mean_polarisability_Å³": 18.4}, "atoms_in_ωB97X-D3(BJ)_Å": "Ga 0.000 0.000 0.000; C 1.712 -0.965 -0.324; H 1.880 -1.681 0.500; H 1.744 -1.515 -1.275; H 2.548 -0.245 -0.302; C -1.120 2.992 1.515; Si -0.348 1.347 1.995; C -1.536 0.422 3.122; C 1.253 1.673 2.930; H -1.322 3.602 2.411; H -0.455 3.572 0.856; H -2.072 2.841 0.983; H -1.120 -0.546 3.443; H -2.495 0.226 2.616; H -1.746 1.014 4.028; H 1.062 2.274 3.836; H 1.976 2.223 2.307; H 1.730 0.730 3.243", "run_times": ["ωB97X-D3(BJ) relaxations of a neutral species, with its vibrations, and its single points in four functionals and with spin–orbit coupling, and its ions at that structure, its Hartree–Fock orbitals and its dipole in small fields, in PySCF (18 atoms): 978 s on 8 vCPUs (AMD EPYC).", "ωB97X-D3(BJ) single points of a neutral and its cation, with the neutral's Hartree–Fock orbitals and G0W0 levels, in PySCF (18 atoms): 225 s on 8 vCPUs (AMD EPYC)."]}